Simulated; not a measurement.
{"formula": "Ni5InSb", "space_group": "P4/mmm", "property": "Mössbauer parameters", "of": {"nucleus": "121Sb"}, "method": {"name": "r²SCAN", "program": "dft", "known_error": "In our tests its isomer shifts missed 16 measured ones by 0.5 mm/s on average, and its quadrupole couplings missed 83 measured ones of various elements, three of them Sb's, by 10% in the median."}, "notes": ["The parameters are for atoms at rest. Velocities are for the γ ray of 37.13 keV. The coupling is eQVzz, for the ground level's tabulated quadrupole moment Q of −543 mb (Stone, IAEA, INDC(NDS)-0833, 2021).", "The isomer shift is against InSb, from the density at the nucleus by a straight line that is fitted to the measured shifts of 16 sites. In our tests that line put InSb itself at +0.47 mm/s, and not at zero. How well it ranks similar crystals hasn't been tested.", "Spin–orbit coupling is left out, which can move the gradients at and beside In and Sb. In our tests it moved some heavy elements' by next to nothing, and Bi's in Bi₂Se₃ by over half."], "structure": {"cell": {"a": 3.732, "c": 6.987}, "sites": [["Ni", "1a", 0, 0, 0], ["Ni", "4i", 0, 0.5, 0.2589], ["In", "1c", 0.5, 0.5, 0], ["Sb", "1b", 0, 0, 0.5]], "relaxed_in": "r²SCAN", "starting_structure": "a calculated one from the Open Quantum Materials Database"}, "values": {"sites": {"Sb": {"isomer_shift_mm_per_s": 2.39, "quadrupole_coupling_mm_per_s": 1.39, "Vzz_1e21_V_per_m2": -3.17, "asymmetry": 0, "Vzz_axis": "along c"}}}, "ground_state": {"method": "r²SCAN", "program": "dft", "energy_above_hull_meV_per_atom": 94, "magnetic_order": "none"}, "notes_on_the_results": {"notes": ["By Löwdin's projections, Sb's valence shell holds 1.61 s and 3.72 p electrons, of which the p orbital along the axis of Vzz holds 1.26 electrons, and the two across it 1.23 each on average. These counts move charge from anions to cations, so they compare only between sites with like neighbours, and to about 0.03 electron. In our tests an imbalance of under 0.2 electron followed the gradient poorly. In a few test crystals an s electron was worth about −19 mm/s of shift, and a p electron +1."]}, "run_times": {"this_property": ["r²SCAN single point with electric field gradients (7 atoms, 3,872 k-points): 15 s on 16 vCPUs (AMD EPYC).", "r²SCAN single point with electric field gradients (7 atoms, 1,960 k-points): 25 s on 4 vCPUs (AMD EPYC).", "r²SCAN single point (7 atoms, 968 k-points): 23 s on 4 vCPUs (AMD EPYC).", "Together these used 7.2 vCPU-minutes."]}}